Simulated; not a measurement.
{"formula": "Ca5Pd2Ge", "space_group": "I4/mcm", "property": "relaxed structure and formation energy", "method": {"name": "r²SCAN", "program": "dft", "known_error": "On alloys and other crystals with few anions or none in our tests, it missed measured formation enthalpies by 0.05 eV per atom and volumes by 1.5% on average. Its competing phases and elements may have used any of our builds. Put on one zero, their energies agreed within 0.13 meV per atom in nine of ten, but about one magnetic run in fifty ended in another state."}, "notes": ["A learned potential took the relaxation's first steps, and DFT finished it. No distortion of lower symmetry was looked for, except any that an order of spins or orbitals brings, so the crystal may be unstable against one.", "The hull is built from a list of measured and predicted phases of these elements, in the same method. Most of those were relaxed by a learned potential and then loosely by DFT, which in a few left the potential's cell as it was.", "In our tests the cohesive energies of 22 transition metals missed by 0.4 eV per atom on average, and a compound carries its elements' errors in proportion.", "The states at the Fermi level are averaged over about 0.1 eV.", "A label such as Ca1 counts that element's sites, in the structure's order.", "The formation energy is relative to fcc Ca, fcc Pd (ferromagnetic in r²SCAN, unlike the real metal; the moments lower that metal by about 10 meV per Pd atom) and diamond Ge.", "Our list of phases has no other structure of this formula, so none was compared."], "caution": "Some of these results are doubtful; see the notes after them.", "structure": {"cell": {"a": 7.719, "c": 14.225}, "sites": [["Ca", "4c", 0, 0, 0], ["Ca", "16l", 0.1724, 0.6724, 0.142], ["Pd", "8h", 0.3766, 0.8766, 0], ["Ge", "4a", 0, 0, 0.25]], "relaxed_in": "r²SCAN", "before_relaxation": {"source": "a calculated one from the Alexandria database", "space_group": "I4/mcm", "cell": {"a": 7.761, "c": 14.317}, "sites": [["Ca", "4c", 0, 0, 0], ["Ca", "16l", 0.1715, 0.6715, 0.1413], ["Pd", "8h", 0.3749, 0.8749, 0], ["Ge", "4a", 0, 0, 0.25]]}}, "values": {"formation_energy_eV_per_atom": -0.63, "energy_above_hull_meV_per_atom": 29, "cohesive_energy_eV_per_atom": 3.44, "band_gap_eV": 0.0, "states_at_fermi_level_per_eV_per_atom": 0.51, "unenhanced_sommerfeld_coefficient_mJ_per_K2_per_mol_of_atoms": 1.21, "density_g_per_cm3": 3.81, "volume_Å3_per_atom": 26.49, "magnetic_order": "ferromagnetic", "kind_of_order_is_decided_in_this_method": false, "net_moment_μB_per_formula_unit": 0.52, "dimensions_of_bonding": 3, "is_polar": false, "nearest_neighbours_Å": {"Pd–Pd": 2.69, "Ca–Pd": 3.01, "Ca–Ge": 3.24}, "neighbours": {"Ca1": "4 Pd at 3.06 Å, 8 Ca at 3.50 Å and 2 Ge at 3.56 Å", "Ca2": "3 Pd (1 at 3.01 and 2 at 3.07 Å), 2 Ge at 3.24 Å and 4 Ca (2 at 3.50, 1 at 3.51 and 1 at 3.77 Å)", "Pd": "1 Pd at 2.69 Å and 8 Ca (2 at 3.01, 2 at 3.06 and 4 at 3.07 Å)", "Ge": "10 Ca (8 at 3.24 and 2 at 3.56 Å)"}, "lowest_mixture_of_other_formulas": [{"formula": "Ca3Pd2", "space_group": "R-3", "share_of_atoms": 0.625, "formation_energy_eV_per_atom": -0.621, "structure_is_from": "the Materials Project"}, {"formula": "Ca2Ge", "space_group": "Pnma", "share_of_atoms": 0.375, "formation_energy_eV_per_atom": -0.723, "structure_is_from": "the Materials Project"}], "energy_above_that_mixture_meV_per_atom": 29}, "notes_on_the_results": {"notes": ["The relaxed crystal is itself among the listed phases, one from Alexandria.", "The magnetic order is undecided, since the lowest states are too close to rank with confidence. DFT often gives a metal weak moments that the real one lacks, so this one's may not be real."]}, "run_times": {"relaxation_and_ground_state": ["The learned potential PET-MAD, first guess at the structure, which DFT may not use (16 atoms): 9 s on 4 vCPUs (AMD EPYC).", "r²SCAN single point, 2 runs (16 atoms): 19 s (5×5×5 k-mesh, light settings) and 20 s (3×3×3 k-mesh, spin-polarised) on 4 vCPUs (AMD EPYC).", "r²SCAN single point, 9 runs: from 9 s (16 atoms, 245 k-points) to 75 s (32 atoms, 64 k-points, spin-polarised, light settings) on 16 vCPUs (AMD EPYC), summing to 4.7 min.", "r²SCAN relaxation (16 atoms, 5×5×5 k-mesh, spin-polarised, 4 steps): 22 s on 16 vCPUs (AMD EPYC).", "r²SCAN single point with band energies (16 atoms, 245 k-points, bands at 70 k-points, spin-polarised): 34 s on 16 vCPUs (AMD EPYC).", "Together these used 93 vCPU-minutes."]}}